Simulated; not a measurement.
{"formula": "Ag2Mg(CO3)2", "space_group": "C2/m", "property": "orbital make-up of the electronic states", "method": {"name": "r²SCAN, with Löwdin's projections of the states", "program": "our DFT code", "known_error": "In our tests on 61 crystals, our DFT code and VASP agreed within 0.05 eV on a centre and 1 point on a share nine times in ten, but another choice of orbitals often changes a share by 10 to 60% of itself, and typically moves a centre by 0.1 eV, or by 0.3 for an early metal's d and 0.7 for a metal's p."}, "notes": ["Our DFT code projects the states on free atoms' orbitals, made orthogonal by Löwdin's method, and our own script averages over energy, so counts and shares are approximate.", "A shell's centre is the mean energy of the middle 80% of its filled states, over all its element's atoms, and its marks are the means around their 10% and 90% points. Its count includes its share of the bonds, so a formally empty shell has one too.", "What a shell has below the lowest energy that is counted, as in the 2s bands of N, O and F, is left out, so its count can be short.", "Energies are from the valence-band top, and states are counted down to −12 eV. A shell may have gaps between its marks, so its centre is a mean and needn't be a level. Weight in a distant band can pull a mark far out, and the centre too.", "The shares of the highest filled and the lowest empty state are means over any states that are degenerate with them. Those within 0.3 eV can differ, since a flatter band nearby can outweigh that state.", "The remaining notes are on the crystal's structure and ground state.", "r²SCAN puts Cu's and Ag's filled d levels too high, so such a compound's gap is typically 0.8 to 1.5 eV too narrow, and can close."], "caution": "Some of these results are doubtful; see the notes after them.", "structure": {"cell": {"a": 8.73, "b": 5.053, "c": 6.443, "beta": 120.96}, "sites": [["Ag", "4i", 0.1917, 0, 0.6352], ["Mg", "2a", 0, 0, 0], ["C", "4i", 0.4299, 0, 0.2218], ["O", "4i", 0.2756, 0, 0.1957], ["O", "8j", 0.0125, 0.2806, 0.2412]], "relaxed_in": "r²SCAN", "starting_structure": "a calculated one from the Alexandria database"}, "values": {"filled_shells": {"Ag 4d": {"electrons_per_atom": 9.9, "centre_eV": -1.67, "lower_mark_eV": -3.1, "upper_mark_eV": -0.7}, "C 2p": {"electrons_per_atom": 1.4, "centre_eV": -6.89, "lower_mark_eV": -7.6, "upper_mark_eV": -5.5}, "O 2p": {"electrons_per_atom": 4.9, "centre_eV": -4.07, "lower_mark_eV": -8.1, "upper_mark_eV": -0.8}}, "shares_within_0.3_eV_of_the_valence_band_top_percent": {"O 2p": 62, "Ag 4d": 37, "the rest": 1}, "shares_within_0.3_eV_of_the_conduction_band_bottom_percent": {"C 2p": 7, "O 2p": 5, "the rest": 87}, "shares_of_the_highest_filled_state_percent": {"O 2p": 65, "Ag 4d": 35, "the rest": 1}, "shares_of_the_lowest_empty_state_percent": {"C 2p": 7, "O 2p": 3, "the rest": 89}}, "ground_state": {"method": "r²SCAN", "program": "our DFT code", "energy_above_hull_meV_per_atom": 50, "magnetic_order": "none"}, "notes_on_the_results": {"notes": ["The rest of the states lies in shells that aren't named, such as most elements' outer s, or in no orbital, as between the atoms. At the conduction-band bottom it is so large that the named shells are a poor description. Most metals' empty p shells aren't projected on, so their neighbours' counts and shares take in part of that weight."]}, "run_times": {"this_property": ["Our DFT code, r²SCAN single point with density of states (11 atoms, 7×7×7 k-mesh, 14×14×14 k-mesh for the density of states): 26 s on 16 vCPUs (AMD EPYC)."]}}